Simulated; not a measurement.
{"formula": "Rh4SiSb3", "space_group": "Pm", "property": "Mössbauer parameters", "of": {"nucleus": "121Sb"}, "method": {"name": "r²SCAN", "program": "dft", "known_error": "In our tests its isomer shifts missed 16 measured ones by 0.5 mm/s on average, and its quadrupole couplings missed 83 measured ones of various elements, three of them Sb's, by 10% in the median."}, "notes": ["The parameters are for atoms at rest. Velocities are for the γ ray of 37.13 keV. The coupling is eQVzz, for the ground level's tabulated quadrupole moment Q of −543 mb (Stone, IAEA, INDC(NDS)-0833, 2021). A site's number counts its element's sites in the structure's order.", "The isomer shift is against InSb, from the density at the nucleus by a straight line that is fitted to the measured shifts of 16 sites. In our tests that line put InSb itself at +0.47 mm/s, and not at zero. How well it ranks similar crystals hasn't been tested.", "Spin–orbit coupling is left out, which can move the gradients at and beside Sb. In our tests it moved some heavy elements' by next to nothing, and Bi's in Bi₂Se₃ by over half."], "structure": {"cell": {"a": 5.825, "b": 3.773, "c": 6.364, "beta": 90.47}, "sites": [["Rh", "1a", 0, 0, 0], ["Rh", "1a", 0.4854, 0, 0.8687], ["Rh", "1b", 0.0049, 0.5, 0.366], ["Rh", "1b", 0.4778, 0.5, 0.4581], ["Si", "1a", 0.2849, 0, 0.2666], ["Sb", "1a", 0.789, 0, 0.5794], ["Sb", "1b", 0.1823, 0.5, 0.7656], ["Sb", "1b", 0.6766, 0.5, 0.0902]], "relaxed_in": "r²SCAN", "starting_structure": "a calculated one from the Open Quantum Materials Database"}, "values": {"sites": {"Sb1": {"isomer_shift_mm_per_s": 0.66, "quadrupole_coupling_mm_per_s": -8.08, "Vzz_1e21_V_per_m2": 18.4, "asymmetry": 0.76, "Vzz_axis": "at 85° to its shortest bond (to Rh)"}, "Sb2": {"isomer_shift_mm_per_s": 1.24, "quadrupole_coupling_mm_per_s": -5.8, "Vzz_1e21_V_per_m2": 13.2, "asymmetry": 0.62, "Vzz_axis": "at 89° to its shortest bond (to Rh)"}, "Sb3": {"isomer_shift_mm_per_s": 1.5, "quadrupole_coupling_mm_per_s": 5.06, "Vzz_1e21_V_per_m2": -11.5, "asymmetry": 0.71, "Vzz_axis": "at 12° to its shortest bond (to Rh)"}}, "mean_isomer_shift_mm_per_s": 1.13}, "ground_state": {"method": "r²SCAN", "program": "dft", "energy_above_hull_meV_per_atom": 59, "magnetic_order": "none"}, "notes_on_the_results": {"notes": ["By Löwdin's projections, Sb1's valence shell holds 1.60 s and 3.23 p electrons, of which the p orbital along the axis of Vzz holds 1.00 electrons, and the two across it 1.11 each on average; Sb2's valence shell holds 1.57 s and 3.23 p electrons, of which the p orbital along the axis of Vzz holds 1.01 electrons, and the two across it 1.11 each on average; Sb3's valence shell holds 1.55 s and 3.21 p electrons, of which the p orbital along the axis of Vzz holds 1.12 electrons, and the two across it 1.04 each on average. These counts move charge from anions to cations, so they compare only between sites with like neighbours, and to about 0.03 electron. In our tests an imbalance of under 0.2 electron followed the gradient poorly. In a few test crystals an s electron was worth about −19 mm/s of shift, and a p electron +1."]}, "run_times": {"this_property": ["r²SCAN single point with electric field gradients, 2 runs (8 atoms): 34 s (1,320 k-points) and 69 s (2,700 k-points) on 16 vCPUs (AMD EPYC).", "r²SCAN single point (8 atoms, 648 k-points): 27 s on 16 vCPUs (AMD EPYC).", "Together these used 35 vCPU-minutes."]}}